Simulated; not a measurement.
{"material": "amorphous SiO₂/largely crystalline HfO₂ with an oxide layer of 50% Be and 50% Sn", "family": "dipole layers between amorphous silica and largely crystalline hafnia", "design": {"dopant": "Sn", "codopant": "Be", "share": 50}, "added_cations_1e14_per_cm2": {"Be": 3.63, "Sn": 3.63}, "method": "Learned potentials made this structure. NEP89 quenched the two films, and PET-MAD relaxed them, and then, with every mass set to 25 u, melted the middle of the stack at 5000 K, held it at 3200 K for 4.5 ps, cooled it to 1400 K in 9 ps and then to 100 K, and relaxed it. r²SCAN at 500 eV (PAW, Γ point, dipole correction) then relaxed it for up to 12 steps, towards 0.12 eV/Å. Atoms tagged 0 stayed where the potentials put them, and those tagged 2 moved as one body. The undoped stacks' and crystalline oxides' values were calculated beforehand in the DFT code, with the same PAW files. A threshold shift is the vacuum step of a blank, which is the same stack with a layer of HfO₂, less this stack's.", "check_against_measurements": "This method missed its check: for six elements, differences between mean shifts were 0.32 V off, where 0.25 was allowed and predicting no change gives 0.44. That supports a large change's direction, and not its size. The other quantities are unchecked. No measured shift was compared for Be. No measured shift was compared for Sn.", "limits": "There is no silicon channel, gate metal or fixed charge, and the layer was put at the interface by hand. The potentials have no explicit long-range electrostatics. PET-MAD's energies favour large dipoles more than r²SCAN's do, so it probably exaggerates differences between layers. The slab's free faces can set its gap. The melt's height is fixed by an assumed volume for each oxide, which the added thickness mostly repeats.", "note": "This is one small glass. Its step scatters from glass to glass by 0.6 to 1.2 V, depending on the layer, so only the mean of many is a prediction. A state's shares are as the DFT code divides it among the atoms, and another division would give other shares.", "zero_of_the_shifts": "The blank only adds HfO₂ to HfO₂, which should shift nothing, yet its vacuum step lies 0.26 ± 0.05 V from that of the stack with no layer, for an unknown cause. So the zero of these shifts is unsure by about that much, and those from the blank were mostly more negative than the measured ones.", "threshold_shift_of_all_cells_V": {"mean": -0.002, "standard_error": 0.074, "cells": 120, "mean_from_the_stack_with_no_layer": 0.257}, "r2SCAN": {"vacuum_step_hafnia_less_silica_eV": -0.796, "slab_gap_eV": 1.519, "highest_filled_state_shares": {"O": 0.94, "Si": 0.0, "Hf": 0.04, "Be": 0.01, "Sn": 0.01}, "lowest_empty_state_shares": {"O": 0.54, "Si": 0.05, "Hf": 0.0, "Be": 0.0, "Sn": 0.4}, "threshold_shift_V": -0.763, "largest_force_left_eV_per_angstrom": 0.21, "dopants": {"Be": {"effective_coordination_number": 3.36, "oxygen_bond_angstrom": 1.598, "share_of_its_oxygens_on_Si": 0.62, "share_of_its_oxygens_on_Hf": 0.46}, "Sn": {"effective_coordination_number": 4.46, "oxygen_bond_angstrom": 2.004, "share_of_its_oxygens_on_Si": 0.65, "share_of_its_oxygens_on_Hf": 0.24}}, "Si_O_Si_bridges": 38, "oxygens_on_one_Si": 20, "O_O_bonds": 0}, "structure_from_the_learned_potentials": {"cell_angstrom": [10.5, 10.5, 28.0], "elements": "O O Si O O O O Si Si O O Si O O O Si O O Si Si Si O O Si O O O Si O O Si Si O O O O O Si Si O O O Si Si O O Si O O Si O O O O O O O O O Si O Si Si O O O O Si Si O O Si O Hf O Hf O Hf Hf O O Hf Hf O O O O Hf O O O O O O O Hf O Hf O Hf O Hf O O Hf O O Hf O O O Hf O Hf O O O O O Hf O O O Hf O O O O Hf Hf O Hf Hf Hf O O O Hf O O O O O Hf Be Sn Be O O O O Sn O O Sn Sn Be O O O O O Be O", "tags": "01110100010100111001001000001100110001001010111011101010000110101111011111221112112122221122211211111212211122222222111112111212122112122221122211111111111111111111", "positions_angstrom": [[2.293, 9.936, 7.039], [7.582, 0.512, 10.049], [4.386, 4.982, 9.833], [3.096, 4.854, 10.906], [10.026, 10.475, 7.244], [5.914, 8.762, 14.981], [7.614, 9.796, 5.936], [3.198, 8.731, 6.445], [0.568, 2.601, 8.512], [1.024, 3.986, 12.204], [9.346, 1.275, 5.148], [2.499, 0.079, 14.066], [1.461, 1.271, 8.52], [9.196, 4.045, 5.279], [3.728, 3.626, 16.736], [6.605, 6.62, 9.561], [4.625, 4.252, 14.361], [6.15, 9.936, 8.091], [1.002, 10.329, 7.939], [4.355, 4.846, 15.812], [3.392, 6.002, 7.321], [3.493, 7.612, 7.598], [7.526, 5.452, 10.252], [0.441, 7.893, 5.645], [5.853, 1.203, 6.13], [0.282, 7.858, 7.286], [1.754, 5.787, 7.388], [6.083, 5.442, 6.587], [7.36, 7.97, 9.882], [4.843, 0.468, 10.367], [0.398, 6.431, 8.097], [9.341, 2.633, 6.068], [7.866, 2.903, 11.001], [2.799, 2.188, 11.129], [2.081, 8.043, 5.373], [0.166, 2.857, 6.97], [4.703, 9.292, 5.963], [1.987, 3.568, 10.964], [6.062, 10.117, 6.475], [10.09, 9.16, 5.064], [6.105, 1.244, 14.639], [6.029, 2.026, 8.59], [1.665, 6.054, 15.745], [9.2, 10.286, 5.839], [0.924, 9.482, 9.323], [1.289, 3.68, 9.493], [0.204, 4.504, 13.553], [9.614, 5.577, 7.501], [9.304, 5.186, 13.32], [4.084, 1.243, 11.63], [9.694, 2.177, 9.333], [6.267, 6.156, 8.03], [6.935, 8.321, 12.468], [4.55, 5.86, 6.12], [3.456, 0.196, 12.737], [10.116, 6.56, 5.133], [7.469, 5.895, 5.814], [5.995, 3.833, 6.591], [8.076, 2.392, 7.048], [6.116, 0.56, 9.319], [5.031, 6.446, 10.161], [9.087, 5.544, 5.924], [8.717, 1.623, 10.501], [3.85, 4.76, 8.291], [6.924, 6.496, 14.528], [1.07, 7.494, 16.162], [5.482, 3.912, 10.28], [6.155, 7.708, 13.686], [6.465, 2.39, 7.073], [9.577, 1.032, 11.732], [0.376, 6.568, 9.676], [6.92, 4.18, 11.034], [6.676, 4.252, 19.334], [7.89, 2.319, 18.826], [4.666, 0.457, 20.927], [8.158, 1.718, 22.506], [8.801, 1.224, 14.603], [1.297, 5.674, 18.858], [1.944, 2.578, 16.366], [6.404, 2.87, 22.935], [5.58, 2.136, 18.64], [6.692, 7.276, 16.584], [9.904, 4.304, 21.404], [0.714, 9.766, 16.979], [4.666, 5.706, 20.922], [9.911, 0.428, 22.88], [1.155, 0.462, 20.923], [4.66, 6.966, 22.503], [0.234, 3.406, 14.765], [1.971, 7.802, 11.917], [9.914, 8.119, 22.933], [8.162, 8.434, 21.12], [4.663, 8.433, 21.115], [8.552, 6.534, 16.944], [8.389, 3.796, 17.57], [4.659, 1.719, 22.506], [5.906, 9.529, 19.273], [4.78, 3.948, 18.543], [4.648, 7.295, 13.234], [7.236, 10.484, 15.63], [5.127, 10.484, 16.721], [1.156, 1.719, 22.505], [8.579, 9.251, 14.605], [1.155, 3.186, 21.113], [1.157, 6.97, 22.5], [3.199, 9.492, 19.257], [9.698, 1.788, 19.286], [9.044, 2.728, 15.853], [6.415, 0.428, 22.878], [4.658, 3.18, 21.111], [2.908, 5.677, 22.865], [9.911, 9.556, 21.407], [8.154, 5.712, 20.923], [2.907, 4.3, 21.401], [8.156, 3.185, 21.115], [1.15, 5.71, 20.92], [5.157, 2.229, 12.256], [2.925, 4.215, 19.294], [6.517, 6.844, 18.648], [9.728, 8.413, 17.505], [2.901, 6.803, 18.806], [2.908, 8.116, 22.931], [4.747, 8.02, 17.033], [4.547, 0.361, 18.553], [10.011, 4.533, 19.372], [6.409, 5.677, 22.879], [10.185, 6.936, 18.769], [6.408, 8.118, 22.937], [4.655, 7.778, 18.994], [6.414, 9.552, 21.409], [8.166, 0.461, 20.924], [0.657, 0.659, 18.624], [8.37, 5.576, 18.706], [6.407, 4.303, 21.406], [7.909, 1.329, 17.076], [9.906, 2.87, 22.933], [2.908, 0.427, 22.874], [8.16, 6.966, 22.507], [2.907, 2.868, 22.931], [5.512, 5.236, 16.879], [9.966, 9.569, 19.17], [1.16, 8.436, 21.109], [9.905, 5.678, 22.875], [2.911, 9.552, 21.406], [1.687, 8.964, 16.079], [6.069, 2.98, 13.818], [4.555, 9.222, 15.944], [7.633, 3.825, 14.838], [6.733, 4.547, 12.61], [2.559, 1.43, 17.962], [9.398, 8.758, 11.709], [0.509, 8.232, 10.717], [2.493, 1.505, 14.853], [1.283, 4.901, 16.835], [3.042, 6.352, 12.694], [9.555, 10.297, 13.281], [7.8, 5.145, 13.85], [3.289, 6.066, 15.612], [7.802, 8.959, 17.059], [0.995, 10.12, 13.666], [0.19, 1.958, 16.967], [1.294, 5.676, 14.156], [7.857, 8.363, 11.287], [2.978, 9.432, 15.221]]}, "structure_after_r2SCAN": {"cell_angstrom": [10.5, 10.5, 28.0], "elements": "O O Si O O O O Si Si O O Si O O O Si O O Si Si Si O O Si O O O Si O O Si Si O O O O O Si Si O O O Si Si O O Si O O Si O O O O O O O O O Si O Si Si O O O O Si Si O O Si O Hf O Hf O Hf Hf O O Hf Hf O O O O Hf O O O O O O O Hf O Hf O Hf O Hf O O Hf O O Hf O O O Hf O Hf O O O O O Hf O O O Hf O O O O Hf Hf O Hf Hf Hf O O O Hf O O O O O Hf Be Sn Be O O O O Sn O O Sn Sn Be O O O O O Be O", "tags": "01110100010100111001001000001100110001001010111011101010000110101111011111221112112122221122211211111212211122222222111112111212122112122221122211111111111111111111", "positions_angstrom": [[2.293, 9.936, 7.039], [7.615, 0.515, 10.004], [4.446, 5.018, 9.796], [3.16, 4.892, 10.934], [10.026, 10.475, 7.244], [5.812, 8.935, 14.603], [7.614, 9.796, 5.936], [3.198, 8.731, 6.445], [0.568, 2.601, 8.512], [0.927, 3.887, 11.934], [9.346, 1.275, 5.148], [2.428, 0.141, 13.779], [1.461, 1.271, 8.52], [9.196, 4.045, 5.279], [3.579, 3.827, 16.173], [6.68, 6.631, 9.512], [4.354, 4.605, 13.748], [6.15, 9.936, 8.091], [1.002, 10.329, 7.939], [4.194, 5.056, 15.318], [3.392, 6.002, 7.321], [3.493, 7.612, 7.598], [7.637, 5.424, 10.065], [0.441, 7.893, 5.645], [5.853, 1.203, 6.13], [0.282, 7.858, 7.286], [1.754, 5.787, 7.388], [6.083, 5.442, 6.587], [7.435, 7.975, 9.809], [4.858, 0.42, 10.275], [0.398, 6.431, 8.097], [9.341, 2.633, 6.068], [7.876, 2.904, 10.998], [2.898, 2.25, 10.986], [2.081, 8.043, 5.373], [0.166, 2.857, 6.97], [4.703, 9.292, 5.963], [2.034, 3.584, 10.822], [6.062, 10.117, 6.475], [10.09, 9.16, 5.064], [5.909, 1.754, 14.805], [6.029, 2.026, 8.59], [1.526, 6.209, 15.264], [9.2, 10.286, 5.839], [0.967, 9.47, 9.33], [1.385, 3.72, 9.35], [0.098, 4.542, 13.187], [9.614, 5.577, 7.501], [9.282, 5.362, 12.923], [4.132, 1.255, 11.486], [9.707, 2.242, 9.343], [6.267, 6.156, 8.03], [7.02, 8.843, 12.286], [4.55, 5.86, 6.12], [3.461, 0.196, 12.522], [10.116, 6.56, 5.133], [7.469, 5.895, 5.814], [5.995, 3.833, 6.591], [8.076, 2.392, 7.048], [6.144, 0.557, 9.287], [5.119, 6.451, 10.15], [9.087, 5.544, 5.924], [8.734, 1.629, 10.481], [3.85, 4.76, 8.291], [6.947, 6.731, 14.075], [0.896, 7.633, 15.543], [5.526, 3.91, 10.15], [6.171, 7.96, 13.302], [6.465, 2.39, 7.073], [9.602, 1.002, 11.662], [0.405, 6.566, 9.678], [6.977, 4.201, 10.859], [6.521, 4.386, 18.85], [7.821, 2.388, 18.523], [4.516, 0.62, 20.436], [8.008, 1.882, 22.015], [8.445, 1.259, 14.205], [1.127, 5.864, 18.38], [1.79, 2.707, 15.961], [6.254, 3.033, 22.444], [5.4, 2.276, 18.153], [6.528, 7.403, 16.169], [9.754, 4.468, 20.912], [0.642, 9.882, 16.556], [4.516, 5.87, 20.43], [9.761, 0.591, 22.389], [1.005, 0.625, 20.431], [4.51, 7.129, 22.012], [0.035, 3.489, 14.417], [2.098, 7.635, 11.864], [9.764, 8.283, 22.442], [8.012, 8.598, 20.628], [4.513, 8.597, 20.623], [8.364, 6.647, 16.473], [8.256, 3.835, 17.167], [4.509, 1.882, 22.015], [5.743, 9.654, 18.815], [4.652, 4.074, 18.052], [4.755, 7.424, 12.736], [7.008, 10.642, 15.441], [5.017, 10.565, 16.345], [1.006, 1.883, 22.014], [8.769, 9.328, 14.771], [1.005, 3.349, 20.622], [1.008, 7.133, 22.008], [3.002, 9.656, 18.789], [9.66, 1.987, 18.89], [8.868, 2.766, 15.51], [6.265, 0.592, 22.386], [4.508, 3.344, 20.62], [2.758, 5.84, 22.374], [9.761, 9.72, 20.915], [8.004, 5.875, 20.431], [2.757, 4.463, 20.91], [8.006, 3.348, 20.624], [1.0, 5.873, 20.428], [5.26, 2.177, 12.118], [2.805, 4.354, 18.781], [6.306, 6.902, 18.194], [9.504, 8.633, 16.934], [2.752, 6.947, 18.286], [2.758, 8.28, 22.44], [4.579, 8.097, 16.6], [4.386, 0.5, 18.158], [9.87, 4.714, 18.88], [6.259, 5.84, 22.388], [10.087, 7.116, 18.144], [6.258, 8.282, 22.445], [4.508, 7.874, 18.568], [6.264, 9.715, 20.918], [8.016, 0.625, 20.433], [0.548, 0.76, 18.205], [8.216, 5.682, 18.217], [6.257, 4.467, 20.914], [7.88, 1.327, 16.816], [9.756, 3.034, 22.442], [2.758, 0.591, 22.382], [8.01, 7.13, 22.016], [2.757, 3.032, 22.44], [5.427, 5.383, 16.275], [9.766, 9.75, 18.661], [1.011, 8.6, 20.618], [9.755, 5.841, 22.384], [2.762, 9.716, 20.915], [1.566, 9.062, 15.675], [6.029, 3.208, 13.587], [4.419, 9.315, 15.601], [7.621, 4.072, 14.512], [6.669, 4.72, 12.359], [2.444, 1.6, 17.505], [9.472, 8.738, 11.647], [0.632, 8.208, 10.739], [2.334, 1.614, 14.453], [1.197, 5.066, 16.348], [3.23, 6.279, 12.67], [9.505, 10.261, 13.2], [7.796, 5.359, 13.524], [3.176, 6.336, 15.034], [7.489, 9.079, 16.802], [0.978, 10.081, 13.324], [0.046, 2.034, 16.525], [1.335, 5.621, 13.697], [7.955, 8.545, 11.118], [2.908, 9.528, 14.925]]}, "run_times": ["melt and quench of 2 cells with the learned potential PET-MAD, 64 runs (164 atoms): 2,167 to 7,486 s each on 4 vCPUs (AMD EPYC, Intel Xeon).", "r²SCAN relaxation, 128 runs (164 atoms): 135 to 988 s each on 16 vCPUs (AMD EPYC, Intel Xeon).", "HSE06 single point, 4 runs (164 atoms): 730 to 1,393 s each on 16 vCPUs (AMD EPYC, Intel Xeon)."]}